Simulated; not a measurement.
{"property": "capture of carriers at a defect's level", "host": "α-Al₂O₃", "formula": "Al2O3", "space_group": "R-3c", "defect": "Na on a site of Al", "symbol": "Na_Al", "level": "(-1/-2)", "series": ["Capture at the levels of Na_Al in α-Al₂O₃", "Capture at the (-1/-2) level of Na_Al in α-Al₂O₃, alone and with a neighbouring defect", "Capture at the (-1/-2) level of defects on a site of Al in α-Al₂O₃", "Capture at the (-1/-2) level of Na on a cation's site, in several hosts"], "method": "Every value is calculated by DFT, and not measured, in our plane-wave PAW DFT code. Each is under its method's name: the screened hybrid HSE06; DD-r²SCAN, which is r²SCAN with a share of 1/ε∞ = 0.322 of unscreened exact exchange; the middle-range hybrid HISS; or plain r²SCAN, whose gap is too narrow. The cell has 190 sites, on r²SCAN's lattice, with one mean-value k-point and smooth cutoffs centred on 510 eV (HSE06 and HISS) and 540 eV (DD-r²SCAN and r²SCAN). Each charge's start came from a search of many sites, shapes and spins in r²SCAN and HSE06. HSE06 relaxed those starts. To find two states that a downhill path joins, one charge's structure is then given the other charge and relaxed. Each method relaxed both states at those spins, and followed each along the line through the minima, with closed shells kept unpolarised. Lower electronic states were searched for at both minima's structures, and not at the other points. The points take a looser SCF tolerance than the default, which moved a test's energy by under 0.2 meV. Where the carrier leaves its orbital on the defect, the difference of the two curves is extended as a straight line. Levels have Kumagai and Oba's correction (Phys. Rev. B 89, 195205), and count from that method's own band edges. The ions beyond the cell are added, as a second vibration that a point charge displaces, to the relaxation energies, Huang–Rhys factors, light, barriers and cross-sections. Cross-sections follow Alkauskas, Yan and Van de Walle (Phys. Rev. B 90, 075202), on each method's anharmonic curves. All take HSE06's electron–phonon coupling with the bands within 26 meV of the edge, uncorrected for the cell's charge, and a point charge's Sommerfeld factor at HSE06's harmonic mean mass. That analysis is by our own code. There is no spin–orbit coupling, dispersion term, vibrational entropy or narrowing of the gap by vibrations.", "lab_check": {"result": "This kind missed most of the marks that were set before it was compared with measurements. Only its levels passed. The figures are HSE06's, mostly for Si, Ge and GaN, and no gate oxide or silicon nitride was checked.", "levels": "Passed in HSE06 and DD-r²SCAN, and missed in the other two. 55 of 57 were found, and missed by 0.13 eV on average (10% of the gap), and by up to 0.67. DD-r²SCAN's missed by 0.13, HISS's by 0.18 and r²SCAN's by 0.28. Differences within a host missed by 0.14 eV, which is 90% of their mean size, though those over 0.2 eV had the right sign in 93% of pairs. The only three in oxides (Ga₂O₃ and ZnO) were all about 0.4 eV too shallow (34 to 71% of their depth). HSE06's gaps of GaN and AlN are 8% too narrow, and the other hybrids' 5 to 16% too wide. Oxides' gaps may be further off.", "relaxation_energies": "Missed. 20 were too large by 0.17 eV on average (53% of the measured mean), as an offset and not a factor, and the other hybrids' were larger still. In GaN about 0.07 eV of that comes from how the measured ones are defined. Changes within a host were good to 28%, and those over 0.1 eV had the right sign in 96% of pairs. Ten phonon energies were 37% too low, largely as they leave out the ions beyond the cell.", "light": "Missed. All 16 energies were too low, by 0.45 eV on average (17%; DD-r²SCAN's missed by 12% and HISS's by 11%) and by up to 1.3 in ZnO, though changes over 0.2 eV within a host all had the right sign. Ten widths in GaN were within 11% on average, but their order was unreliable.", "cross_sections": "Missed badly. 30 of 44 got a value. The 16 that release under three times their relaxation energy were off by a median factor of 10, and by up to 10⁵. The other 14 were off by a median factor of about 6,000, and by up to 10¹⁰ or more, nearly all too low, as were all 7 at attractive centres.", "barriers": "Missed. The cross-sections' own had a value for only 11, which missed by 0.02 eV on average, or as much as their size. Of the 16 classical barriers on the curves, 8 were under 0.1 eV, and the rest were 0.12 to 2.3 eV. So a high barrier or a small cross-section here doesn't show that the real capture is slow."}, "known_error": "A random sample, of 69 levels of 25 defects, was repeated in HSE06 in a cell about twice as large, at one k-point. In gaps over 2 eV the levels moved by 0.3% of the gap on average, the relaxation energies by 1.5% of their mean and the barriers by 5% of theirs. In narrower gaps those were 1.3%, 7% and 27%, the last mostly in a few cases. Cross-sections typically moved under twofold, but at worst by over 10⁵ (in Ge). By the later, fuller set of those repeats, about one in nine distances between the minima, and one in seven Huang–Rhys factors, moved by 10% or more. Searching 26 crossings in all coordinates changed their barriers by about 20% of their mean, and lowered 5 by over 0.1 eV. In a small cell, VASP's HSE06 repeated 172 sums of the two relaxation energies to 0.3% of their mean in the wider gaps, and to 0.5% in the narrower. In one more it ended in another electronic state, and was 55% higher. A barrier that rests on an extended curve is rough. Searching 47 defects again, with three times the random moves, found a state that was over 0.1 eV lower at 5 of their 154 stable charges (3%), all in oxides.", "definitions": "Q is the mass-weighted distance along the straight line from the higher charge's minimum (x = 0) to the lower's (x = 1). A charge's relaxation energy is its energy at the other's structure above its own minimum. Its phonon energy is from the cell's curvature along Q about that minimum, and its Huang–Rhys factor counts the phonons in its relaxation. A barrier on the curves is the least classical energy at which the two states meet, with the carrier at its band's edge. Tunnelling or a crossing off the line can make a real activation energy far lower, and a repulsive centre's field adds to it. Marcus's is (released − λ)²/4λ, for the mean relaxation energy λ, where the two are within twofold. A capture is inverted if it releases more than the final charge's relaxation energy. Light's energies are vertical ones, between the level and that band's edge. They're given where they lie in the gap and both charges keep the carrier on the defect, and don't show that it glows. A width is at half height, for a Gaussian. It takes one vibration along the line for all those in the cell, and so is narrower than they would give wherever soft and stiff ones both take part. A cross-section is for direct capture by many phonons alone, into one final structure, and is the coefficient over √(3kT/m), with the density-of-states mass. It leaves out capture through excited or hydrogen-like states, other vibrations, Auger capture and light, so a real one can be far larger. The carrier is taken to be in its band, though many oxides trap holes by themselves. A host's atom between the sites, with an empty site beside it, has sometimes just swung aside by about 1 Å, with its bonds whole. A small v is a vacancy.", "notes_with_values_in_HSE06_unless_they_name_another_method": ["Some of these results are doubtful; see the notes after them."], "band_gap_eV": {"HSE06": 8.11, "DD-r²SCAN": 10.15, "HISS": 9.45, "r²SCAN": 7.15}, "level_above_valence_band_eV": {"HSE06": 1.52, "DD-r²SCAN": 2.53, "HISS": 1.99, "r²SCAN": 0.92}, "distance_between_the_minima_u½Å": {"HSE06": 1.48, "DD-r²SCAN": 1.5, "HISS": 1.51, "r²SCAN": 0.61}, "longest_move_of_an_atom_Å": {"HSE06": 0.12, "DD-r²SCAN": 0.15, "HISS": 0.15, "r²SCAN": 0.04}, "part_of_each_relaxation_energy_from_ions_beyond_the_cell_eV": 0.39, "states": [{"charge": -1, "net_spin_μB": 1, "structure_in_HSE06": "One Na lies on a 6-fold site of Al, with 6 O at 2.04 to 2.25 Å.", "relaxation_energy_eV": {"HSE06": 1.03, "DD-r²SCAN": 1.5, "HISS": 1.48, "r²SCAN": 0.56}, "phonon_energy_meV": {"HSE06": 60, "DD-r²SCAN": 66, "HISS": 66, "r²SCAN": 62}, "Huang_Rhys_factor": {"HSE06": 14.0, "DD-r²SCAN": 21.0, "HISS": 20.0, "r²SCAN": 6.3}}, {"charge": -2, "net_spin_μB": 0, "structure_in_HSE06": "One Na lies on a 6-fold site of Al, with 6 O at 2.04 to 2.23 Å.", "relaxation_energy_eV": {"HSE06": 1.6, "DD-r²SCAN": 1.68, "HISS": 1.69, "r²SCAN": 0.64}, "phonon_energy_meV": {"HSE06": 68, "DD-r²SCAN": 70, "HISS": 71, "r²SCAN": 74}, "Huang_Rhys_factor": {"HSE06": 21.0, "DD-r²SCAN": 22.0, "HISS": 22.0, "r²SCAN": 6.9}}], "electron_capture": {"reaction": "Na_Al(-1) + e⁻ → Na_Al(-2)", "centre": "repulsive", "energy_released_eV": {"HSE06": 6.59, "DD-r²SCAN": 7.62, "HISS": 7.46, "r²SCAN": 6.23}, "barrier_rests_on_an_extended_curve_in": "r²SCAN", "barrier_on_the_curves_eV": {"HSE06": "over 2.5", "DD-r²SCAN": "over 2.5", "HISS": "over 2.5", "r²SCAN": "over 2.5"}, "Marcus's_barrier_eV": {"HSE06": "over 2.5", "DD-r²SCAN": "over 2.5", "HISS": "over 2.5", "r²SCAN": "over 2.5"}, "emitted_light_eV": {"HSE06": 4.99, "DD-r²SCAN": 5.94, "HISS": 5.76, "r²SCAN": 5.6}, "its_width_at_0_K_eV": {"HSE06": 0.86, "DD-r²SCAN": 0.86, "HISS": 0.86, "r²SCAN": 0.59}, "absorbed_light_that_frees_the_carrier_eV": {"HSE06": 7.62, "DD-r²SCAN": 9.12, "HISS": 8.94, "r²SCAN": 6.79}, "doubts_on_the_cross_section": "In HSE06 the capture releases over three times its relaxation energy, where one vibration gives far too little, and other routes usually take over.", "direct_multiphonon_cross_section_at_300_K_cm²": {"HSE06": "under 1e-24", "DD-r²SCAN": "under 1e-24", "HISS": "under 1e-24", "r²SCAN": "under 1e-24"}, "in_HSE06": {"coupling_eV_per_u½Å": 0.0082, "coupling_taken_at": "Na_Al(-1)", "Sommerfeld_factor_at_300_K": 0.011}}, "hole_capture": {"reaction": "Na_Al(-2) + h⁺ → Na_Al(-1)", "centre": "attractive", "energy_released_eV": {"HSE06": 1.52, "DD-r²SCAN": 2.53, "HISS": 1.99, "r²SCAN": 0.92}, "barrier_rests_on_an_extended_curve_in": "HSE06, DD-r²SCAN, HISS and r²SCAN", "barrier_on_the_curves_eV": {"HSE06": 0.04, "HISS": 0.04, "r²SCAN": 0.07}, "Marcus's_barrier_eV": {"HSE06": 0.01, "DD-r²SCAN": 0.14, "HISS": 0.03, "r²SCAN": 0.04}, "emitted_light_eV": {"HSE06": 0.49, "DD-r²SCAN": 1.03, "HISS": 0.51, "r²SCAN": 0.36}, "its_width_at_0_K_eV": {"DD-r²SCAN": 0.72}, "absorbed_light_that_frees_the_carrier_eV": {"HSE06": 3.13, "DD-r²SCAN": 4.21, "HISS": 3.68, "r²SCAN": 1.55}, "doubts_on_the_cross_section": "A value over 2.0e-14 cm² passes what s-wave scattering allows at 300 K, so it only shows that the capture is very fast.", "direct_multiphonon_cross_section_at_300_K_cm²": {"HSE06": 3.6e-13, "DD-r²SCAN": 1.2e-14, "HISS": 3e-13, "r²SCAN": 6.3e-14}, "its_range_among_the_hybrids_in_decades": 1.5, "in_HSE06": {"coupling_eV_per_u½Å": 0.062, "coupling_taken_at": "Na_Al(-1)", "Sommerfeld_factor_at_300_K": 31.0, "coefficient_at_300_K_cm³_per_s": 2.9e-06, "cross_section_cm²": {"150 K": 6.9e-13, "450 K": 2.5e-13}, "its_activation_energy_near_300_K_eV": -0.02}}, "agreement_between_methods": {"the_level_lies": {"in the gap's lower half": "HSE06, DD-r²SCAN, HISS and r²SCAN"}, "the_lower_barrier_on_the_curves_is": {"the hole's": "HSE06, DD-r²SCAN, HISS and r²SCAN"}, "the_electron's_capture_is": {"inverted": "HSE06, DD-r²SCAN, HISS and r²SCAN"}, "the_hole's_capture_is": {"inverted": "HSE06, DD-r²SCAN, HISS and r²SCAN"}, "range_of_λ_among_the_hybrids_as_percent_of_its_mean": 18}, "atoms_in_HSE06": {"orbital_that_takes_the_carrier": "By Löwdin's projections at x = 0.5 and one k-point, which can make like atoms differ, it has 55% on O3 (mostly p) and 22% on O8 (mostly p), and 6% on the half of the atoms that is furthest from the defect.", "bonds_and_near_distances_that_change_most_Å_from_-1_to_-2": ["O3–O8 2.18 → 2.40", "O8–Al4 1.936 → 1.804", "Al2–O10 1.882 → 1.979", "O3–Al2 1.867 → 1.771", "O3–Al1 1.961 → 1.874", "Al1–O9 1.826 → 1.908", "Al3–O7 1.825 → 1.893"], "columns": "atom | place at x = 0, in Å from the defect's middle | move to x = 1, in Å | moments at x = 0 and 1, in μB | Bader charges likewise", "nearest_atoms": ["Na1 | 0.00 0.00 0.00 | -0.03 0.03 -0.01 | 0.01 0.00 | 0.85 0.84", "O1 | 0.79 1.73 0.72 | 0.00 0.01 0.00 | 0.00 0.00 | -1.70 -1.70", "O2 | -1.91 -0.11 0.72 | -0.02 0.00 0.00 | 0.00 0.00 | -1.70 -1.70", "O3 | 1.11 -1.63 0.72 | -0.07 0.10 0.00 | 0.59 0.00 | -1.18 -1.70", "O4 | -0.81 -1.30 -1.59 | -0.02 0.01 -0.02 | 0.01 0.00 | -1.70 -1.71", "O5 | 1.52 0.00 -1.61 | -0.01 0.00 0.00 | 0.00 0.00 | -1.71 -1.71", "O6 | -0.78 1.37 -1.60 | 0.00 0.01 -0.01 | 0.00 0.00 | -1.71 -1.71", "Al1 | 2.36 -1.30 -0.75 | -0.07 -0.01 0.09 | 0.01 0.00 | 2.59 2.59", "Al2 | -0.07 -2.81 1.57 | 0.05 0.09 -0.07 | 0.01 0.00 | 2.59 2.59", "O7 | 1.60 0.15 2.82 | 0.02 0.00 0.01 | 0.00 0.00 | -1.73 -1.73", "Al3 | 2.38 -1.33 2.07 | -0.03 -0.06 -0.09 | 0.01 0.00 | 2.58 2.58", "O8 | 3.05 -2.62 0.64 | 0.12 -0.03 0.02 | 0.26 0.00 | -1.50 -1.72", "O9 | 4.03 -1.24 -1.50 | -0.02 0.01 0.01 | 0.00 0.00 | -1.73 -1.73", "O10 | -0.76 -4.00 2.85 | 0.00 0.02 -0.01 | 0.00 0.00 | -1.73 -1.73", "Al4 | 4.76 -2.72 1.54 | 0.00 -0.01 -0.03 | 0.01 0.00 | 2.58 2.58"]}, "curves_in_HSE06": {"columns": "x | Q in u½Å | the cell's energy in eV above its own minimum, of Na_Al(-1) | of Na_Al(-2). Brackets mark a point that the curve leaves out, as one charge's electrons are changing their state there or before it, and a dash one that wasn't obtained.", "points": ["-1.58 | -2.34 | 2.609 | 7.975", "-1.17 | -1.74 | 1.407 | 5.642", "-0.77 | -1.15 | 0.607 | 3.781", "-0.39 | -0.58 | 0.151 | 2.324", "0.00 | 0.00 | 0.000 | 1.208", "0.25 | 0.37 | 0.058 | 0.682", "0.50 | 0.74 | 0.222 | 0.305", "0.75 | 1.11 | 0.452 | 0.077", "1.00 | 1.48 | (0.633) | 0.000", "1.34 | 1.99 | (0.827) | 0.143", "1.69 | 2.51 | (1.301) | 0.605", "2.05 | 3.04 | – | 1.406", "2.42 | 3.59 | – | 2.609"]}, "host_crystal": {"primitive_cell_Å": ["-4.7596 0.0000 0.0000", "2.3798 -4.1219 0.0000", "-2.3798 1.3740 4.3321"], "supercell_matrix": [[-2, -3, -1], [0, 2, -1], [3, 0, -1]], "nearest_image_Å": 12.7, "means_over_directions_in_r²SCAN": {"optical_permittivity": 3.1, "static_permittivity": 10.1, "mean_longitudinal_optical_phonon_meV": 108}, "masses_of_one_band_and_valley_in_HSE06": {"electron": {"density_of_states": 0.38, "harmonic_mean": 0.38}, "hole": {"density_of_states": 2.1, "harmonic_mean": 0.9}}}, "notes_on_the_results": {"notes_with_values_in_HSE06_unless_they_name_another_method": ["In HSE06 and HISS the carrier changes its orbital on the defect between the minima. The curves keep to one orbital, so barriers beyond that change are less sure.", "In r²SCAN Na_Al(-1) has a partly filled level, so its values are less sure."]}, "run_times": ["HSE06 relaxation and search for lower electronic states in our DFT code, 3 runs (190 atoms): 17 to 23 s each on one H100.", "HSE06 in our DFT code: both charges' relaxations, the points of both curves, and the searches for lower electronic states (190 atoms): 164 s on one H100.", "HSE06 relaxation of the perfect supercell, and band edges in the primitive cell, in our DFT code (190 atoms): 22 s on one H200.", "HSE06 electron–phonon couplings with the band edges in our DFT code (190 atoms): 109 s on one H100.", "DD-r²SCAN in our DFT code: both charges' relaxations, the points of both curves, and the searches for lower electronic states (190 atoms): 221 s on one H100.", "DD-r²SCAN relaxation of the perfect supercell, and band edges in the primitive cell, in our DFT code (190 atoms): 14 s on one H200.", "HISS in our DFT code: both charges' relaxations, the points of both curves, and the searches for lower electronic states (190 atoms): 285 s on one H100.", "HISS relaxation of the perfect supercell, and band edges in the primitive cell, in our DFT code (190 atoms): 28 s on one H200.", "r²SCAN in our DFT code: both charges' relaxations, the points of both curves, and the searches for lower electronic states (190 atoms): 659 s on 32 vCPUs (AMD EPYC 9755).", "r²SCAN relaxation of the perfect supercell, and band edges in the primitive cell, in our DFT code (190 atoms): 12 s on 32 vCPUs (AMD EPYC)."]}